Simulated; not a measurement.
{"formula": "HoVO4", "space_group": "I4_1/amd", "property": "the elastic constants, and the bulk, shear and Young's moduli", "method": {"name": "small strains, starting from the crystal as relaxed in BEEF-vdW", "program": "VASP 6.6.1", "run_in": "BEEF-vdW", "as_run": ["VASP strained the relaxed crystal, in BEEF-vdW."], "in_general": "The cell is strained slightly along each independent direction, its atoms are relaxed, and the elastic constants are read from the stresses, in the ground state's own method and magnetic order. The moduli are Hill's means for a dense polycrystal at 0 K. They say how a perfect crystal gives at first, and nothing of when it yields or breaks. Our DFT code, VASP or ABINIT gives the forces and stresses, and our own scripts fit the constants to them. Outside our DFT code they also relax the atoms, and they correct VASP's stress for its cutoff.", "caveats": ["Our PAW files hold the 4f electrons of Ho in the core, as those of a trivalent ion, so its 4f moments and levels are left out unless a method treats that shell by name."]}, "notes": ["VASP strained the relaxed crystal, in BEEF-vdW."], "structure": {"origin_choice": 2, "cell": {"a": 7.189, "c": 6.324}, "sites": [["Ho", "4a", 0, 0.75, 0.125], ["V", "4b", 0, 0.25, 0.375], ["O", "16h", 0, 0.0658, 0.201]], "relaxed_in": "BEEF-vdW", "starting_structure": "a measured one from the Crystallography Open Database"}, "values": {"bulk_modulus_in_GPa": 126, "shear_modulus_in_GPa": 51, "Young's_modulus_in_GPa": 136}, "notes_on_the_results": {"notes": ["Elastic constants in GPa (atoms relaxed under strains of about 1%, x along a and y in the plane of a and b): C₁₁ = 227, C₁₂ = 42.2, C₁₃ = 80.2, C₃₃ = 291, C₄₄ = 45.3, C₆₆ = 21.4.", "A polycrystal, by Hill's mean: bulk modulus 126 GPa, shear modulus 51.3 GPa, Young's modulus 136 GPa, Poisson's ratio 0.32."]}, "run_times": {"this_calculation": ["The learned potential PET-OMat, finite-difference Hessian to precondition DFT's relaxation, 4 runs (12 atoms): 12 to 14 s each on 4 vCPUs (AMD EPYC), summing to 52 s.", "VASP, BEEF-vdW relaxation in a fixed cell for the elastic constants, 4 runs (12 atoms, 5×5×5 k-mesh): from 3.7 min to 6.7 min (both of those: 3 steps) on 16 vCPUs, summing to 19 min.", "Together these used 5.2 vCPU-hours."]}}